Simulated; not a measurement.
{"formula": "Na3Sr2YbBi3", "space_group": "Amm2", "property": "relaxed structure and formation energy", "method": {"name": "r²SCAN+rVV10", "program": "dft", "known_error": "On compounds with a large volume per atom in our tests, it missed measured formation enthalpies by 0.06 eV per atom and volumes by 1.7% on average. Its competing phases and elements may have used any of our builds. Put on one zero, their energies agreed within 0.13 meV per atom in nine of ten, but about one magnetic run in fifty ended in another state."}, "notes": ["A learned potential took the relaxation's first steps, and DFT finished it. No distortion of lower symmetry was looked for, except any that an order of spins or orbitals brings, so the crystal may be unstable against one.", "The hull is built from a list of measured and predicted phases of these elements, in the same method. Most of those were relaxed by a learned potential and then loosely by DFT, which in a few left the potential's cell as it was.", "Without spin–orbit coupling, which lowers free atoms of Tl, Pb, Bi and Po, the cohesive energy is too high.", "A label such as Na1 counts that element's sites, in the structure's order.", "The formation energy is relative to bcc Na, fcc Sr (ferromagnetic in r²SCAN+rVV10, unlike the real metal; the moments lower that metal by about 8 meV per Sr atom), fcc Yb and rhombohedral Bi.", "Our list of phases has no other structure of this formula, so none was compared.", "r²SCAN binds trivalent Yb too weakly, by about 0.6 eV for each Yb atom beyond its usual error, and divalent YbCl₂ by 0.4, in our tests against measurement."], "caution": "Some of these results are doubtful; see the notes after them.", "structure": {"cell": {"a": 4.866, "b": 14.086, "c": 8.323}, "sites": [["Na", "2a", 0, 0, 0], ["Na", "4d", 0, 0.1212, 0.3603], ["Sr", "4e", 0.5, 0.21, 0.0256], ["Yb", "2b", 0.5, 0, 0.6486], ["Bi", "2b", 0.5, 0, 0.2501], ["Bi", "4d", 0, 0.1604, 0.7351]], "relaxed_in": "r²SCAN+rVV10", "before_relaxation": {"source": "a calculated one from the Open Quantum Materials Database", "space_group": "Amm2", "cell": {"a": 4.882, "b": 14.192, "c": 8.341}, "sites": [["Na", "2a", 0, 0, 0], ["Na", "4d", 0, 0.1214, 0.3625], ["Sr", "4e", 0.5, 0.2104, 0.0278], ["Yb", "2b", 0.5, 0, 0.6537], ["Bi", "2b", 0.5, 0, 0.2501], ["Bi", "4d", 0, 0.1611, 0.7371]]}}, "values": {"formation_energy_eV_per_atom": -0.858, "energy_above_hull_meV_per_atom": 17, "cohesive_energy_eV_per_atom": 2.77, "band_gap_eV": 0.0, "states_at_fermi_level_per_eV_per_atom": 0.09, "unenhanced_sommerfeld_coefficient_mJ_per_K2_per_mol_of_atoms": 0.21, "density_g_per_cm3": 6.08, "volume_Å3_per_atom": 31.7, "magnetic_order": "none", "formation_energy_with_spin_orbit_eV_per_atom": -0.83, "band_gap_with_spin_orbit_eV": 0.0, "states_at_fermi_level_with_spin_orbit_per_eV_per_atom": null, "dimensions_of_bonding": 3, "is_polar": true, "nearest_neighbours_Å": {"Na–Bi": 3.11, "Yb–Bi": 3.32, "Sr–Bi": 3.5}, "neighbours": {"Na1": "4 Bi (2 at 3.16 and 2 at 3.20 Å), 2 Na at 3.45 Å, 2 Yb at 3.80 Å and 4 Sr at 3.84 Å", "Na2": "4 Bi (2 at 3.11, 1 at 3.17 and 1 at 3.25 Å), 2 Na at 3.42 and 3.45 Å, 4 Sr (2 at 3.67 and 2 at 3.90 Å) and 2 Yb at 3.82 Å", "Sr": "5 Bi (3 at 3.50 and 2 at 3.51 Å), 6 Na (2 at 3.67, 2 at 3.84 and 2 at 3.90 Å) and 2 Yb at 4.21 and 4.31 Å", "Yb": "5 Bi (1 at 3.32 and 4 at 3.40 Å), 6 Na (2 at 3.80 and 4 at 3.82 Å) and 4 Sr (2 at 4.21 and 2 at 4.31 Å)", "Bi1": "6 Na (4 at 3.11 and 2 at 3.20 Å), 1 Yb at 3.32 Å and 2 Sr at 3.50 Å", "Bi2": "3 Na (1 at 3.16, 1 at 3.17 and 1 at 3.25 Å), 2 Yb at 3.40 Å and 4 Sr (2 at 3.50 and 2 at 3.51 Å)"}, "lowest_mixture_of_other_formulas": [{"formula": "NaSrBi", "space_group": "P-62m", "share_of_atoms": 0.667, "formation_energy_eV_per_atom": -0.919, "structure_is_by_analogy": true}, {"formula": "Yb4Bi3", "space_group": "I-43d", "share_of_atoms": 0.194, "formation_energy_eV_per_atom": -1.065, "structure_is_from": "the Materials Project"}, {"formula": "Na3Bi", "space_group": "P6_3/mmc", "share_of_atoms": 0.111, "formation_energy_eV_per_atom": -0.495, "structure_is_from": "the Materials Project"}, {"formula": "Na", "share_of_atoms": 0.028}], "energy_above_that_mixture_meV_per_atom": 17}, "notes_on_the_results": {"notes": ["The values with spin–orbit coupling rest on a further run, with no atom moved. All the others leave it out. In our tests on four compounds of Pb, formation energies lay 0.12 eV per atom below measured enthalpies on average without the coupling, and 0.03 below with it. Its states at the Fermi level have no value with spin–orbit coupling, since the further runs, on their own k-points, don't agree well enough with the ground state.", "The states at the Fermi level are averaged over about 0.1 eV. Its bands overlap so little that this average may be what gives it most of them, so they and the Sommerfeld coefficient are only rough.", "No moments survive from a start with parallel spins. The first, coarse run had moments, which died in the relaxation.", "Any gap is under 0.05 eV, as the valence and conduction bands touch or nearly do. They are at most 0.01 eV apart. r²SCAN puts ytterbium's filled 4f states too high, which often closes a gap. In that functional the crystal's electrons nearly fill whole bands, so the real one may well be a semiconductor.", "With spin–orbit coupling it has no gap, as the valence and conduction bands touch. Without it there is none, as they touch."]}, "run_times": {"relaxation_and_ground_state": ["The learned potential PET-MAD, first guess at the structure, which DFT may not use (9 atoms): 13 s on 4 vCPUs (AMD EPYC).", "r²SCAN+rVV10 single point, 3 runs (9 atoms): from 18 s (120 k-points, light settings) to 28 s (32 k-points, spin-polarised) on 4 vCPUs, summing to 73 s.", "r²SCAN+rVV10 single point (9 atoms, 300 k-points): 13 s on 16 vCPUs (AMD EPYC).", "r²SCAN+rVV10 relaxation, 2 runs (9 atoms, 144 k-points, spin-polarised, 5 steps): 25 to 39 s each on 16 vCPUs.", "r²SCAN+rVV10 single point with band energies, 2 runs (9 atoms, 150 k-points): 23 s (bands at 142 k-points) and 54 s (bands at 480 k-points) on 16 vCPUs (AMD EPYC).", "r²SCAN+rVV10 single point with band energies (9 atoms, 150 k-points, bands at 15 k-points): 31 s on 4 vCPUs (AMD EPYC).", "r²SCAN+rVV10 single point with density of states (9 atoms, 60 k-points, 480-point k-mesh for the density of states): 22 s on 16 vCPUs (AMD EPYC).", "r²SCAN+rVV10+SOC single point with density of states (9 atoms, 60 k-points, 480-point k-mesh for the density of states): 1.9 min on 16 vCPUs (AMD EPYC).", "r²SCAN+rVV10+SOC single point with band energies (9 atoms, 60 k-points, bands at 11 k-points): 15 s on 16 vCPUs (AMD EPYC).", "Together these used 89 vCPU-minutes."]}}